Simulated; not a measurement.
{"title": "Diffusion of Cr through Ni₃Si, by Ni vacancies", "series": ["Cr in silicides, on a metal's site", "Guests in Ni₃Si, on the Ni site"], "method": "Plane-wave PAW DFT in our DFT code, in a neutral periodic cell of the ideal crystal, of fixed size, at 0 K, with no zero-point energy or spin–orbit coupling. The learned potential PET-MAD-S 1.6 proposed starting structures, and gives none of the values. r²SCAN relaxed them with quicker settings: a 2×2×2 k-mesh, a smearing of 0.2 eV, coarser grids, larger cores for a host's late metals, and plane waves that fade out around 390 eV. r²SCAN's energies are single points at those structures, on a 7×7×7 mesh (interpolated from a coarser one) with that cutoff at 510 eV and a search for lower electronic and magnetic states, and are extrapolated from a smearing of 0.1 eV to none. PBEsol, RPBE and optB86b-vdW gave single points on the coarse mesh, with spin only where r²SCAN has moments and with those structures stretched to each one's own lattice, and take r²SCAN's correction for the mesh.", "search": "The potential found 12 forms and tried 59 paths between them. r²SCAN then made 12 relaxations, screened the saddles that could matter by single points, and made 6 climbing-image elastic bands, from bent starts. No saddle's vibrations were calculated. The search allows one vacancy, within 4.5 Å of the guest, and at most one host atom on a wrong site, so it leaves out clusters of vacancies. This is diffusion through the perfect lattice, while in a real film grain boundaries are often much faster.", "definitions": "The migration barrier is the highest saddle of the lowest path found on which the guest can travel without end, over the defect's lowest form. The pair has to travel as a whole, so the vacancy must also get round the guest, or leave it and come back. A binding energy is positive where the two attract. The activation energies are the highest saddle over the lone guest on its site, with and without the cost of making the vacancy, and hold at low temperature while few guests are paired. But where a vacancy costs less than the binding energy, most guests on these sites are paired in equilibrium, so the one with equilibrium vacancies counts from the pair, and equals the migration barrier. Clusters aren't allowed for. A guest that prefers another sort of site has to pay that difference too. A removed host atom goes to a reservoir at either of two limits. Each is where the host meets that pure element (face-centred cubic Ni; diamond-cubic Si) or, if that comes first, where the other element's vacancies cost nothing. Each method has its own limits, which are named as in r²SCAN. These are outer bounds, which ignore antisites, the host's other compounds and any that the guest would form. A relaxation volume is by how much the defect would swell a free crystal, and directions are on the conventional cell's three axes.", "known_errors": "Against measurements, the main method's activation energies with equilibrium vacancies, taken at a pure element's chemical potential or midway between the two and not at these records' narrower limits, were 51% off on average (2.25 eV, and at worst 101% too high, for Mo in MoSi₂) for 10 cases in TiC, ZrC, NbC, NiAl, MoSi₂, TiSi₂, CoSi₂ and TiN, and 9 were too high. That misses our mark for the values. The other functionals erred alike. The cell's size and the search's limits explain a part. The rest, which wasn't tested, is probably that real samples are off stoichiometry, and diffuse by clusters of defects or along boundaries. So diffusion in a real film may be many decades faster. The barrier wasn't checked apart from the other terms. In tests, a final mesh 1.6 times as dense moved 9 barriers by 0.01 eV on average (0.4% of their size, and 0.03 eV at most), and 21 vacancies' formation energies by 0.03 eV on average (1.4% of their size, and 0.13 eV at most). Cells of twice the size moved 14 barriers by 0.09 eV on average (3.0% of their size, and 0.39 eV at most), and 12 vacancies' formation energies by 0.07 eV on average (2.3% of their size, and 0.29 eV at most). VASP in our DFT code's place moved 7 barriers by 0.01 eV on average (0.3% of their size, and 0.02 eV at most), and 4 vacancies' formation energies by 0.01 eV on average (0.3% of their size, and 0.02 eV at most). The search can miss a lower path or form. Of 53 routes that a test searched again, twice as hard and with other potentials, 4 ended with a saddle or a resting form over 0.1 eV lower, and 2 with one that much higher, by up to 23% of the barrier. Binding energies are less sure in proportion. The denser mesh moved 7 of them by 0.03 eV on average (9% of their size, and 0.06 eV at most), and the larger cells moved 10 by 0.04 eV (10%, and 0.14 eV at most).", "doubts": ["Some of these results are doubtful; see the notes after them."], "host": {"name": "Ni₃Si", "structure": "Cu₃Au type", "space_group": "Pm-3m (221)", "r²SCAN lattice constants, Å": [3.464, 3.464, 3.464], "r²SCAN bulk modulus, GPa": 240, "supercell": "108 sites, at least 10.39 Å from their images", "formation energy, eV per atom": {"r²SCAN": -0.43, "PBEsol": -0.53, "RPBE": -0.43, "optB86b-vdW": -0.45}, "r²SCAN mean Bader charges, e": {"Ni": -0.16, "Si": 0.47}, "r²SCAN chemical potentials, in eV from the pure elements'": {"Ni-rich": {"Ni": 0.0, "Si": -1.74}, "Si-rich": {"Ni": -0.58, "Si": 0.0}}}, "values": {"migration barrier, eV": {"r²SCAN": 1.05, "PBEsol": 1.03, "RPBE": 0.84, "optB86b-vdW": 0.92}, "vacancy's formation energy, eV": {"against pure Ni": {"r²SCAN": 1.57, "PBEsol": 1.7, "RPBE": 1.43, "optB86b-vdW": 1.56}, "Ni-rich": {"r²SCAN": 1.57, "PBEsol": 1.7, "RPBE": 1.43, "optB86b-vdW": 1.56}, "Si-rich": {"r²SCAN": 0.99, "PBEsol": 1.0, "RPBE": 0.86, "optB86b-vdW": 0.96}}, "activation energy with equilibrium vacancies, eV": {"Ni-rich": {"r²SCAN": 2.6, "PBEsol": 2.73, "RPBE": 2.28, "optB86b-vdW": 2.48}, "Si-rich": {"r²SCAN": 2.02, "PBEsol": 2.03, "RPBE": 1.72, "optB86b-vdW": 1.88}}, "binding energy of the lowest pair, eV": {"r²SCAN": 0.02, "PBEsol": 0.0, "RPBE": -0.01, "optB86b-vdW": 0.0}, "activation energy at a fixed concentration of vacancies, eV": {"r²SCAN": 1.03, "PBEsol": 1.03, "RPBE": 0.85, "optB86b-vdW": 0.92}, "r²SCAN binding energy of a pair 4.24 Å apart, eV": -0.01, "the path's highest hop that moves the guest": {"in which": "the guest moves 2.17 Å", "its top over the lowest pair, eV": {"r²SCAN": 0.79, "PBEsol": 0.8, "RPBE": 0.67, "optB86b-vdW": 0.73}}, "directions": "That barrier is for travel in all three dimensions.", "agreement": "r²SCAN, PBEsol, RPBE and optB86b-vdW put the migration barrier from 0.84 to 1.05 eV, a spread of 20% of r²SCAN's value."}, "rates": {"about": "Each is log₁₀ of a rate in s⁻¹, as ν exp(−E/kT) with that functional's energy. ν is 4 THz, the frequency in a sine-shaped well of the limiting hop's r²SCAN height, length and mass. That leaves out the entropy and the number of equivalent hops, which can add two or more decades, and an error of 0.1 eV is 0.75 decades at 400 °C.", "one pair's passages over the highest saddle": {"100 °C": {"r²SCAN": -1.6, "PBEsol": -1.3, "RPBE": 1.2, "optB86b-vdW": 0.2}, "400 °C": {"r²SCAN": 4.8, "PBEsol": 4.9, "RPBE": 6.3, "optB86b-vdW": 5.7}, "800 °C": {"r²SCAN": 7.7, "PBEsol": 7.8, "RPBE": 8.6, "optB86b-vdW": 8.3}}}, "the lowest form, in r²SCAN": {"form": "The guest is on a site of Ni, 0.14 Å from its centre. Empty site: Ni (2.3 Å from the guest).", "guest's nearest atoms' distances, Å": {"Ni": [2.42, 2.42, 2.45, 2.47, 2.51, 2.51, 2.55], "Si": [2.49, 2.49, 2.59, 2.59]}, "guest's Bader charge, e": 0.79, "guest's Bader volume, Å³": 10.0, "guest's moment, μB": 2.78, "relaxation volume, Å³": 0.8, "atoms around the guest (x y z from it, Å)": "Ni -1.76 0.08 1.66; Ni 1.76 0.08 1.66; Ni 0.00 -1.63 -1.83; Ni 0.00 1.83 1.65; Si 1.84 -1.68 -0.09; Si -1.84 -1.68 -0.09; Ni -1.74 0.11 -1.80; Ni 1.74 0.11 -1.80; Ni 0.00 1.84 -1.76; Si 1.77 1.89 -0.07; Si -1.77 1.89 -0.07; Ni 0.00 -3.24 -0.05; Ni 0.00 0.05 3.34; Ni 3.46 0.12 -0.08; Ni -3.46 0.12 -0.08"}, "the highest saddle, in r²SCAN": {"on a hop in which": "an atom of Ni moves 2.33 Å", "that atom's nearest atoms' distances, Å": {"Si": [2.21, 2.22], "Ni": [2.35, 2.35, 2.55, 2.58, 2.77], "Cr": [2.7]}, "guest's nearest atoms' distances, Å": {"Ni": [2.43, 2.43, 2.46, 2.47, 2.53, 2.53, 2.58, 2.7], "Si": [2.49, 2.49, 2.6, 2.6]}, "guest's Bader charge, e": 0.78, "guest's Bader volume, Å³": 9.8, "guest's moment, μB": 2.69, "relaxation volume, Å³": 2.8, "atoms around the guest (x y z from it, Å)": "Ni 1.86 -0.16 1.55; Ni -1.86 -0.16 1.55; Ni 0.00 -1.77 1.71; Ni 0.00 1.60 -1.88; Si 1.85 1.65 -0.15; Si -1.85 1.65 -0.15; Ni -1.74 -0.13 -1.83; Ni 1.74 -0.13 -1.83; Ni 0.00 -1.84 -1.81; Si 1.78 -1.89 -0.12; Si -1.78 -1.89 -0.12; Ni 0.00 0.87 2.55; Ni 0.00 3.21 -0.10"}, "path": {"about": "Energies here are r²SCAN's with the quicker settings, over form A, which is the lowest with the final ones. These hops can be repeated without end, and each round advances the guest by 2.45 Å along [0 1 -1] on average.", "forms": {"A": {"energy, eV": 0.0, "form": "The guest is on a site of Ni, 0.14 Å from its centre. Empty site: Ni (2.3 Å from the guest)."}, "B": {"energy, eV": 0.01, "form": "The guest is on a site of Ni, 0.01 Å from its centre. Empty site: Ni (3.5 Å from the guest)."}, "C": {"energy, eV": 0.04, "form": "The guest is on a site of Ni, 0.03 Å from its centre. Empty site: Ni (3.4 Å from the guest)."}}, "hops": [{"from": "A", "to": "B", "in which": "an atom of Ni moves 2.27 Å", "top, eV": 1.03}, {"from": "B", "to": "A", "in which": "an atom of Ni moves 2.27 Å", "top, eV": 1.03}, {"from": "A", "to": "C", "in which": "an atom of Ni moves 2.33 Å", "top, eV": 1.08}, {"from": "C", "to": "A", "in which": "an atom of Ni moves 2.33 Å", "top, eV": 1.08}, {"from": "A", "to": "A", "in which": "the guest moves 2.17 Å", "top, eV": 0.8}]}, "notes_on_the_results": {"doubts": ["A host atom's hop limits the path, and atoms can take wrong sites well under its top. Cycles with two host atoms on wrong sites weren't tried, so the barrier is an upper bound."]}, "run_times": ["r²SCAN relaxation of the perfect supercell, in our DFT code (108 atoms): 38 s on 16 vCPUs (AMD EPYC).", "r²SCAN single points at the full cutoff, on the fine mesh with a search for lower electronic states, and on the coarse mesh, in our DFT code, 8 runs (107 to 108 atoms): 36 to 80 s each on one H100.", "single points in PBEsol, RPBE, optB86b-vdW, in our DFT code, 4 runs (107 to 108 atoms): 24 to 98 s each on one H100.", "relaxations of a reference crystal or molecule in each functional, in our DFT code, 8 runs (1 to 8 atoms): 6 to 24 s each on 8 vCPUs (AMD EPYC).", "a search for forms and paths with the learned potential PET-MAD-S 1.6, which only proposes structures (107 atoms): 708 s on 8 vCPUs (Intel Xeon).", "a stretch of the search for the lowest path, which is many r²SCAN relaxations and elastic bands, in our DFT code (107 atoms): 216 s on one H100.", "a search for single sites' forms with the learned potential PET-MAD-S 1.6, which only proposes structures, 2 runs (107 to 108 atoms): 86 to 270 s each on 4 vCPUs (AMD EPYC, Intel Xeon).", "r²SCAN relaxations of one site, in our DFT code, 2 runs (107 to 108 atoms): 102 to 234 s each on 8 vCPUs (AMD EPYC, AMD EPYC 9755)."]}